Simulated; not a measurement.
{"formula": "Cs2NaCl3", "space_group": "Cmcm", "property": "spin–orbit splittings at the band edges", "method": {"name": "r²SCAN with spin–orbit coupling", "program": "dft", "known_error": "In our tests on 11 semiconductors with no atom heavier than tellurium, r²SCAN's split-off energies were typically 5% under the measured ones (in Carrier and Wei, arXiv:cond-mat/0403409), while its gaps are usually too narrow, and its spin splittings have had only one test against measurement (Sakano et al., arXiv:1205.3005)."}, "notes": ["The bands, and so the gap, were made self-consistent with spin–orbit coupling, with no atom moved.", "The crystal has an inversion, which with time reversal keeps every level twofold, so no band's spins are split.", "The remaining notes are on the crystal's structure and ground state.", "The gap of a halide in r²SCAN+rVV10 is typically 25 to 35% too narrow, by our tests."], "values": {"r²SCAN_gap_without_the_coupling_eV": 5.6, "r²SCAN_gap_with_the_coupling_eV": 5.58, "valence_top_at": "Γ", "conduction_bottom_at": "Γ", "valence_spin_splitting_meV": 0, "valence_spin_splitting_coefficient_α_eV_Å": 0, "conduction_spin_splitting_meV": 0, "conduction_spin_splitting_coefficient_α_eV_Å": 0}, "structure": {"cell": {"a": 4.316, "b": 23.849, "c": 7.836}, "sites": [["Cs", "4c", 0, 0.0045, 0.25], ["Cs", "4c", 0, 0.8301, 0.25], ["Na", "4c", 0, 0.6546, 0.25], ["Cl", "4c", 0, 0.2176, 0.25], ["Cl", "8f", 0, 0.4164, 0.0086]], "relaxed_in": "r²SCAN+rVV10", "starting_structure": "a calculated one from the Alexandria database"}, "ground_state": {"method": "r²SCAN+rVV10", "program": "dft", "energy_above_hull_meV_per_atom": 50, "magnetic_order": "none"}, "notes_on_the_results": {"notes": ["Without the coupling, neither edge is a threefold level that lies clear of the other bands, so no split-off energy is given."]}, "run_times": {"this_property": ["r²SCAN single point, 2 runs (12 atoms): 11 s (36 k-points) and 33 s (135 k-points) on 4 vCPUs (Intel Xeon).", "r²SCAN single point with band energies (12 atoms, 36 k-points, bands at 55 k-points): 7 s on 16 vCPUs (Intel Xeon).", "r²SCAN single point with band energies (12 atoms, 36 k-points, bands at 9 k-points): 13 s on 4 vCPUs (Intel Xeon).", "r²SCAN+SOC single point with band energies (12 atoms, 36 k-points, with a search for the band edges over many further k-points): 22 s on 16 vCPUs (Intel Xeon).", "Together these used 12 vCPU-minutes."]}}